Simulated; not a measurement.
{"formula": "Hf7As2P2", "space_group": "Imm2", "property": "optical response and colour of a metal", "method": {"name": "r²SCAN", "program": "dft", "known_error": "In our tests on 21 metals, its reflectance near 633 nm missed the measured one by 4 percentage points in the median, but by 19 to 28 in copper, TiN and AuAl₂, and in an earlier test by 38 in VN."}, "notes": ["The spectrum is that of independent particles, without local fields or spin–orbit coupling. The free electrons' damping isn't calculated, but taken as 0.1 eV. The transitions between bands are smeared by 0.1 eV, and their lifetimes, which would smooth peaks and dips, are left out.", "A reflectance is a flat surface's at normal incidence, and the colour is that of its mirror reflection in daylight. They and ε are means over polarisations. The film is free-standing and has that mean ε, and the sunlight is AM1.5G. The sphere is far smaller than the wavelength, and a value for a range is a mean over photon energy.", "The lowest plasmon is taken as the first energy at which ε₁ rises through zero with an ε₂ under 2, or under 5 if that zero is sharp. The strongest peak of energy loss can lie far higher. Over 8 eV ε₁ often grazes zero, so the plasmon can be many eV wide, and another zero could have counted. Its energy hasn't been tested against measurement."], "structure": {"cell": {"a": 3.555, "b": 14.025, "c": 8.239}, "sites": [["Hf", "2a", 0, 0, 0], ["Hf", "4d", 0, 0.1168, 0.4112], ["Hf", "4d", 0, 0.3227, 0.6193], ["Hf", "4d", 0, 0.3504, 0.2394], ["As", "2a", 0, 0, 0.6723], ["As", "2b", 0, 0.5, 0.7591], ["P", "4d", 0, 0.2476, 0.9222]], "relaxed_in": "r²SCAN", "starting_structure": "a calculated one from the Alexandria database"}, "values": {"unscreened_plasma_energy_of_free_electrons_eV": 2.72, "least_unscreened_plasma_energy_over_polarisations_eV": 2.05, "polarisation_of_plasmon_and_onset": "along a", "lowest_plasmon_eV": 19.41, "interband_onset_eV": null, "reflectance_percent": {"450 nm": 45, "550 nm": 48, "633 nm": 50, "650 nm": 51}, "permittivity_at_633_nm": {"ε1": 3.1, "ε2": 19}, "interband_ε2": {"0.5 eV": 48, "0.75 eV": 47, "1 eV": 29, "1.25 eV": 25, "1.5 eV": 24, "2 eV": 18, "3 eV": 14, "5 eV": 9.4}, "colour_CIELAB": {"L*": 75, "a*": 1, "b*": 3, "C*": 3}, "sunlight_absorbed_by_an_opaque_piece_percent": 48, "daylight_through_a_10_nm_film_percent": 26, "width_of_hyperbolic_range_eV": 0.0, "absorption_of_a_small_sphere_in_water_um2_per_um3": {"400 to 700 nm": 14, "700 to 1350 nm": 5.1}, "mean_interband_ε2_from_800_to_2500_nm": 34}, "ground_state": {"method": "r²SCAN", "program": "dft", "energy_above_hull_meV_per_atom": 24, "magnetic_order": "none"}, "notes_on_the_results": {"notes": ["The free electrons' plasma energy is 2.72 eV (3.3 along a, 2.0 along b and 2.6 along c). The plasmon is given for light polarised along a, where the crystal conducts best. That polarisation's ε₁ first rises through zero at 0.46 eV, but with an ε₂ of 43 that is too damped to count as a plasmon. The lowest zero that is sharp, or has little loss, is the plasmon at 19.41 eV.", "Up to 8 eV, the mean ε₂ of the transitions between bands has a local peak of 57 at 0.6 eV. For light polarised along a, the ε₂ of the transitions between bands is already over 1 at 0.3 eV, the lowest energy that is looked at, so no onset is given. A clear window, in which it stays under 1 just above the plasmon, is looked for only where the plasmon lies under 5 eV.", "At 633 nm, depending on the polarisation, it reflects 49% along a, 47% along b and 53% along c, a contrast of 5 points by the unrounded values.", "The absorption of a small sphere of it in water has no strong, clear peak between 0.5 and 5 eV, but rises to 48 μm² per μm³ by 5 eV. The sphere's plasmon needs ε₁ near −3.5 and a small ε₂.", "From 4.69 eV to 5.56 eV, ε₁ is negative for one polarisation and positive for another, and that is the widest of several such stretches. But to count as hyperbolic it has to be larger in size than ε₂ in both, and no such range is 0.05 eV wide. Within that stretch it comes nearest at 4.88 eV, where ε is 1.6 + 9.3i along a, −1.4 + 11i along b and −0.21 + 9.9i along c."]}, "run_times": {"this_property": ["r²SCAN single point with independent-particle optics (11 atoms, 288 k-points, 144-point k-mesh for the optics, 207 bands, k·p interpolation between the k-points): 7.5 min on 4 vCPUs (Intel Xeon)."]}}